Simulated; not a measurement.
{"formula": "Fe9Ti3O16", "space_group": "Pnnm", "property": "orbital make-up of the electronic states", "method": {"name": "r²SCAN+U (U = 2.5 eV on Fe and 1.4 eV on Ti), with Löwdin's projections of the states", "program": "our DFT code", "known_error": "In our tests on eleven compounds of Cr to Ni, VASP's U, which acts on other orbitals than our DFT code's, gave the d states 1 to 9 points more of the valence edge, in one made the lowest empty state another band's, and moved the d states' centre up by up to 0.4 eV and the anion's p down by up to 0.6 in the five where those were compared, while another choice of orbitals often changes a share by 10 to 60% of itself."}, "notes": ["Our DFT code projects the states on free atoms' orbitals, made orthogonal by Löwdin's method, and our own script averages over energy, so counts and shares are approximate.", "A shell's centre is the mean energy of the middle 80% of its filled states, over all its element's atoms, and its marks are the means around their 10% and 90% points. Its count includes its share of the bonds, so a formally empty shell has one too.", "What a shell has below the lowest energy that is counted, as in the 2s bands of N, O and F, is left out, so its count can be short.", "Energies are from the valence-band top, and states are counted down to −12 eV. A shell may have gaps between its marks, so its centre is a mean and needn't be a level. Weight in a distant band can pull a mark far out, and the centre too.", "The U lowers the filled states of the shell that it acts on and raises the empty ones, so these figures depend on its size.", "The shares of the highest filled and the lowest empty state are means over any states that are degenerate with them. Those within 0.3 eV can differ, since a flatter band nearby can outweigh that state.", "The rest of the states lies in shells that aren't named, such as most elements' outer s, or in no orbital, as between the atoms. Most metals' empty p shells aren't projected on, so their neighbours' counts and shares take in part of that weight.", "The remaining notes are on the crystal's structure and ground state.", "In our tests on oxides, the gap in r²SCAN with a U missed measured ones by 0.5 eV on average, and was about as often too wide as too narrow.", "r²SCAN+U can choose the wrong magnetic order, or give one to a crystal that really has none."], "caution": "The crystal's structure or ground state is in some doubt; see the notes after the results.", "values": {"filled_shells": {"Fe 3d": {"electrons_per_atom": 6.1, "centre_eV": -4.21, "lower_mark_eV": -7.6, "upper_mark_eV": -0.7}, "Ti 3d": {"electrons_per_atom": 1.9, "centre_eV": -5.13, "lower_mark_eV": -6.9, "upper_mark_eV": -2.3}, "O 2p": {"electrons_per_atom": 5.1, "centre_eV": -4.5, "lower_mark_eV": -6.7, "upper_mark_eV": -2.2}}, "shares_within_0.3_eV_of_the_valence_band_top_percent": {"Fe 3d": 84, "O 2p": 12, "Ti 3d": 3, "the rest": 1}, "shares_within_0.3_eV_of_the_conduction_band_bottom_percent": {"Fe 3d": 64, "Ti 3d": 28, "O 2p": 6, "the rest": 2}, "shares_of_the_highest_filled_state_percent": {"Fe 3d": 70, "O 2p": 27, "Ti 3d": 1, "the rest": 2}, "shares_of_the_lowest_empty_state_percent": {"Fe 3d": 62, "Ti 3d": 33, "O 2p": 4, "the rest": 1}, "other_spins_edge_below_the_valence_band_top_eV": 0.03, "other_spins_edge_above_the_conduction_band_bottom_eV": 0.49, "top_and_bottom_have_opposite_spins": false}, "structure": {"cell": {"a": 8.637, "b": 11.988, "c": 5.984}, "sites": [["Fe", "2a", 0, 0, 0], ["Fe", "4g", 0.3692, 0.118, 0], ["Fe", "4g", 0.3631, 0.6288, 0], ["Fe", "8h", 0.2438, 0.8754, 0.2505], ["Ti", "2c", 0, 0.5, 0], ["Ti", "4g", 0.005, 0.2465, 0], ["O", "4g", 0.225, 0.7495, 0], ["O", "4g", 0.2292, 0.2588, 0], ["O", "4g", 0.2331, 0.5023, 0], ["O", "4g", 0.2317, 0.9885, 0], ["O", "8h", -0.0042, 0.6224, 0.2192], ["O", "8h", 0.0074, 0.1378, 0.242]], "relaxed_in": "r²SCAN+U (U = 2.5 eV on Fe and 1.4 eV on Ti)", "starting_structure": "a calculated one from the Materials Project"}, "ground_state": {"method": "r²SCAN+U", "program": "our DFT code", "energy_above_hull_meV_per_atom": 13, "magnetic_order": "ferrimagnetic"}, "notes_on_the_results": {"notes": ["The remaining notes are on the crystal's structure and ground state.", "The lowest calculated mixture of competing phases rests on the fitted energy of Fe, with which that metal's compounds are usually off by 0.1 eV for each of its atoms, and seldom by over 0.3. Alloys and other metal-rich compounds of Fe are left out in r²SCAN+U, and one of them might lower the mixture.", "The electrons with a U may settle in several states, and this is the lowest that a search found in this cell."]}, "run_times": {"this_property": ["Our DFT code, r²SCAN+U single point with density of states (56 atoms, 60 k-points, 350-point k-mesh for the density of states, spin-polarised): 14 min on 16 vCPUs (Intel Xeon)."]}}